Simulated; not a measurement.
{"film": "amorphous Ga₂O₃", "atoms_in_a_cell": {"Ga": 72, "O": 108}, "method": "Plane-wave PAW calculations in our DFT code, on periodic amorphous cells of about 72 metal atoms, which a learned potential quenched and r²SCAN relaxed. The other methods are single points there, and the nuclei are at rest. DD-PBE0 has 1/ε∞ of exact exchange, and HISS is a double range-separated hybrid. DD-RSH-CAM has Thomas and Fermi's range here, counting the d shells, which isn't fitted to ε(q) as the published method's is. In the gaps that share is 0.307 and that range 1.3 Å⁻¹, while for ε∞ DD-PBE0's share is 1.11 over r²SCAN's ε∞ of the cell. The structures are from the one k-point (¼, ¼, ¼), and the levels and masses from a 2×2×2 mesh that includes Γ. Permittivities are by perturbation theory, with the field on a shifted 2×2×2 mesh. The middle of the smooth cutoff is at 540 eV, or 510 in the hybrids and 570 in TASK, and the ageing's trials were at 330.", "film's_making": "The film is modelled by 8 cubic, periodic and stoichiometric cells of 180 atoms, with no surface and no hydrogen of their own. A learned potential cooled each from a melt, at 10 K/ps from 1,900 to 700 K, at no pressure. r²SCAN relaxed the cells to zero pressure, though a cube keeps a shear stress of about 1 GPa, and aged them: it put a vacancy (neutral, and +2) or a proton at each O, or a hydride beside each metal atom, relaxed, undid that and relaxed again, and kept any form that was over 0.04 eV lower with no O–O or metal–metal bond. A wider search can still find lower ones. A sputtered or ALD film isn't made so, and its structure may differ.", "definitions": "The gap is from the highest filled level to the lowest empty one. The former is a localised tail state, so it isn't a Tauc gap. An edge's zero is the electrostatic potential within 0.5 Å of the O nuclei, less the free atom's, as a mean. It depends on the PAW datasets, so only changes between films in one method mean anything. Those aren't band offsets, since the zero moves with O's neighbours, as a core level does. The mass is the mean of three at the conduction band's minimum, with no carriers. The ions' part is harmonic and at fixed strain, and one soft mode can raise it greatly, so a film's is its cells' median. A metal atom is bonded to each O within 2.65 Å for In, 2.4 for Ga and 2.5 for Zn. The number of atoms that a state is spread over is the inverse of the sum of their shares' squares. Bragg strength is the mean of the three largest |⟨exp(ik·r)⟩|², and crystal-like atoms are counted by Steinhardt's q₆, each for the more ordered of the cations and the anions. A cell that passed 0.35 or 25% was dropped.", "known_errors": "In one cell of InGaZnO₄, Γ alone gave gaps within 0.05 eV (1.1%) of this mesh's in r²SCAN, TASK, HSE06, PBE0, DD-RSH-CAM and G₀W₀, and finer meshes raised r²SCAN's ε∞ by 0.4%. G₀W₀'s gap there, at Γ, was 21% wider from HSE06 than from r²SCAN. Before any ageing, eight cells of InGaZnO₄ that were three times as large had mean gaps at Γ 11 ± 4% narrower in r²SCAN and 7 ± 2% in HSE06 than eight of this size (with standard errors). So the gap isn't converged in size, probably since a larger cell holds a deeper tail state. In r²SCAN those cells were 1.3 ± 0.8% denser, and their mean bonds 0.1 to 0.2% longer. For ten cells drawn at random across the films, r²SCAN in VASP (at 600 eV, with its own PAW datasets) gave gaps at Γ 1.2 to 2.7% narrower than our DFT code's, and pressures of 0.8 to 1.1 GPa, which our DFT code's stiffnesses turn into 0.8 to 1.2% more volume. With harder datasets, at 750 eV and Γ alone, one of them had −0.6 GPa.", "lab_check": "Against measured films, r²SCAN's densities of InGaZnO₄, In₂O₃ and Ga₂O₃ were 2.3% off and the peaks of six bond lengths 0.9% (root mean squares), within our bars of 5 and 2%. Ten measured gaps, of eight compositions from In:Ga:Zn 1:0:1 to Ga₂O₃, were compared with the nearest of ours. On average HSE06's were 21% too narrow, which misses our bar of 15%, r²SCAN's 56%, TASK's 25% and those of G₀W₀ on r²SCAN 6%, while HISS's were 8% too wide, DD-PBE0's 9% and DD-RSH-CAM's 34%. A measured gap is an extrapolated onset, which leaves out the tail states that set these. HSE06's changes with composition were off by 18% of the measured changes (0.14 eV), within our bar of 50%. With no bar set, for InGaZnO₄ and Ga₂O₃ the root of DD-PBE0's ε∞ was 3 to 5% under the refractive index at 620 to 980 nm, and that ε∞ with the ions' part was 1 and 10% over the static permittivity. The masses and edges weren't checked.", "cell": 3, "structure_in_r²SCAN": {"cube's_side_Å": 12.7443, "positions_Å": ["Ga 10.719 0.408 7.660", "Ga 4.426 10.513 11.463", "Ga 11.986 2.825 1.562", "Ga 4.130 1.443 3.466", "Ga 8.019 7.081 0.770", "Ga 5.458 2.305 8.229", "Ga 12.186 10.674 10.735", "Ga 1.996 8.700 10.555", "Ga 5.923 4.504 1.052", "Ga 5.647 0.035 10.448", "Ga 9.945 8.073 4.657", "Ga 0.459 4.256 7.228", "Ga 3.687 0.008 6.444", "Ga 4.464 7.189 12.206", "Ga 8.146 1.488 8.238", "Ga 1.754 12.657 4.233", "Ga 2.415 6.959 7.295", "Ga 9.783 9.699 8.930", "Ga 1.499 6.673 2.128", "Ga 7.052 10.128 9.504", "Ga 12.549 10.093 3.137", "Ga 6.806 0.960 5.428", "Ga 0.020 8.153 8.455", "Ga 9.622 1.150 2.984", "Ga 12.499 8.048 12.260", "Ga 10.972 7.316 1.972", "Ga 10.029 12.686 10.543", "Ga 11.616 10.183 6.353", "Ga 2.989 2.825 6.150", "Ga 2.699 3.960 1.627", "Ga 8.895 4.438 9.386", "Ga 7.901 12.071 0.238", "Ga 2.591 3.131 9.446", "Ga 5.992 9.522 1.109", "Ga 5.085 5.389 7.045", "Ga 6.933 1.431 2.424", "Ga 2.317 0.316 10.971", "Ga 11.802 12.348 0.791", "Ga 4.572 2.495 11.917", "Ga 0.947 12.057 8.400", "Ga 7.921 7.384 10.123", "Ga 2.178 5.425 4.769", "Ga 1.679 10.700 0.654", "Ga 9.375 9.208 12.073", "Ga 12.711 2.780 4.655", "Ga 6.992 8.613 3.825", "Ga 6.472 11.039 6.572", "Ga 10.136 3.627 6.561", "Ga 12.493 2.166 9.677", "Ga 11.862 5.295 9.954", "Ga 10.665 3.297 11.681", "Ga 5.953 4.766 10.149", "Ga 4.489 8.183 5.608", "Ga 8.951 11.156 4.907", "Ga 7.509 2.132 11.345", "Ga 3.129 6.159 9.938", "Ga 4.538 6.486 2.675", "Ga 11.643 0.083 4.661", "Ga 0.059 7.359 5.407", "Ga 5.630 4.039 4.535", "Ga 1.939 9.895 6.074", "Ga 3.842 10.433 8.451", "Ga 10.356 4.383 3.540", "Ga 8.137 5.888 5.513", "Ga 0.993 4.956 11.910", "Ga 4.525 11.809 1.636", "Ga 10.191 6.910 7.689", "Ga 3.152 9.254 2.952", "Ga 8.711 3.692 1.077", "Ga 2.070 1.139 1.240", "Ga 9.710 10.402 2.335", "Ga 7.066 8.271 7.327", "O 10.703 8.848 3.082", "O 12.716 6.446 11.311", "O 11.539 10.704 1.639", "O 8.127 2.787 9.604", "O 4.213 4.181 5.767", "O 7.763 5.307 0.928", "O 8.376 0.229 11.423", "O 12.515 3.763 11.248", "O 1.015 11.848 10.286", "O 10.955 12.010 6.216", "O 8.117 10.125 3.522", "O 6.217 3.675 11.590", "O 10.797 1.659 4.381", "O 1.851 7.353 9.103", "O 9.258 0.109 8.789", "O 1.006 8.239 6.810", "O 1.592 5.264 0.849", "O 12.102 3.735 3.201", "O 11.163 8.993 7.758", "O 7.579 5.614 9.873", "O 2.943 2.399 2.501", "O 11.201 1.103 1.662", "O 5.030 8.937 12.391", "O 6.235 11.316 0.730", "O 4.196 3.775 0.493", "O 11.010 7.066 5.820", "O 5.719 4.161 8.400", "O 5.301 0.550 2.340", "O 2.241 4.632 10.531", "O 8.734 10.078 10.493", "O 6.393 0.914 9.071", "O 1.655 3.643 5.034", "O 0.425 9.331 9.770", "O 3.420 9.179 7.157", "O 4.873 6.152 10.680", "O 9.931 9.718 5.540", "O 4.239 2.600 10.024", "O 2.587 11.547 5.420", "O 9.768 1.996 7.242", "O 9.369 4.524 5.129", "O 2.805 12.632 2.591", "O 12.683 9.336 4.872", "O 5.301 7.738 3.889", "O 0.132 11.814 3.730", "O 7.898 12.101 6.041", "O 3.512 9.634 10.090", "O 6.617 4.964 5.761", "O 10.959 11.175 9.402", "O 3.129 1.237 5.014", "O 2.839 11.971 8.006", "O 3.996 1.690 7.326", "O 3.088 7.668 2.011", "O 7.855 7.948 11.869", "O 8.271 7.327 4.298", "O 12.684 7.492 1.298", "O 2.948 5.314 3.001", "O 5.399 12.398 5.802", "O 3.433 11.141 0.224", "O 0.519 1.093 5.070", "O 9.530 7.756 9.299", "O 12.310 3.832 8.779", "O 9.772 7.716 0.679", "O 5.585 7.200 6.851", "O 6.907 2.942 1.409", "O 5.951 1.164 11.892", "O 5.660 2.229 4.256", "O 0.961 2.615 1.010", "O 5.599 4.930 2.952", "O 8.353 0.531 1.557", "O 2.003 3.333 7.700", "O 5.183 6.311 0.878", "O 8.129 9.941 7.894", "O 0.862 6.600 3.909", "O 11.901 3.652 6.077", "O 0.930 12.406 0.546", "O 10.954 1.716 10.600", "O 7.068 8.278 1.864", "O 4.707 10.121 2.440", "O 1.510 9.909 2.309", "O 3.306 6.651 5.655", "O 6.378 9.351 5.733", "O 3.083 1.274 12.408", "O 1.008 5.819 6.461", "O 1.522 1.755 10.060", "O 3.001 9.059 4.714", "O 3.574 5.751 8.165", "O 10.026 11.921 3.563", "O 0.526 10.802 7.112", "O 10.428 6.136 3.160", "O 6.145 11.030 10.840", "O 5.641 10.813 8.217", "O 8.464 7.105 6.891", "O 3.900 12.213 10.507", "O 8.915 2.860 12.219", "O 7.913 1.095 3.965", "O 11.872 6.522 8.540", "O 10.845 3.955 0.677", "O 9.683 4.938 7.806", "O 12.436 0.765 8.294", "O 9.330 3.103 2.688", "O 1.098 9.442 12.173", "O 8.918 10.511 0.635", "O 6.614 8.314 9.215", "O 6.946 2.048 6.909", "O 11.199 9.165 11.614", "O 2.740 7.263 11.537", "O 10.206 4.798 10.599", "O 11.240 11.959 11.834"], "greatest_shear_stress_from_being_held_cubic_GPa": 1.6}, "network_in_r²SCAN": {"percent_of_atoms_by_their_number_of_bonds": {"Ga": {"4": 38, "5": 56, "6": 7}, "O": {"2": 1, "3": 85, "4": 14}}, "bonds'_quartiles_Å": {"Ga–O": [1.856, 1.894, 1.956]}, "percent_of_linked_polyhedra_that_share": {"a corner": 83, "an edge": 17, "a face": 0}, "radius_of_a_cell's_widest_void_to_the_nuclei_Å": 2.4, "Bragg_strength": 0.13, "percent_of_crystal-like_atoms": 1, "mean_Bader_charges_e": {"Ga": 1.98, "O": -1.32}}, "edge_states_in_HSE06": {"highest_filled": {"atoms_that_it_is_spread_over": 6, "percent_on": {"Ga": 5, "O": 95}}, "lowest_empty": {"atoms_that_it_is_spread_over": 163, "percent_on": {"Ga": 47, "O": 53}}}, "warnings_on_these_values": ["permittivities: soft_polar_mode"], "values": {"gap, in eV": {"r²SCAN": 2.41, "TASK": 3.6, "HSE06": 3.58, "HISS": 4.65, "DD-PBE0": 4.88, "DD-RSH-CAM": 5.66, "G₀W₀ on r²SCAN": 4.28}, "valence edge against a reference at the O atoms, in eV": {"r²SCAN": -10.24, "TASK": -10.8, "HSE06": -11.05, "HISS": -12.12, "DD-PBE0": -11.89, "DD-RSH-CAM": -12.64}, "conduction edge against a reference at the O atoms, in eV": {"r²SCAN": -7.83, "TASK": -7.19, "HSE06": -7.47, "HISS": -7.48, "DD-PBE0": -7.01, "DD-RSH-CAM": -6.98}, "electron's effective mass, in m₀": {"r²SCAN": 0.276, "TASK": 0.326, "HSE06": 0.291}, "optical permittivity ε∞": {"r²SCAN": 3.63, "DD-PBE0": 3.34}, "ions' part of the static permittivity": {"r²SCAN": 8.6}, "density, in g/cm³": {"r²SCAN": 5.41}, "mean Ga–O bond, in Å": {"r²SCAN": 1.923}, "mean number of bonds of Ga": {"r²SCAN": 4.69}, "mean number of bonds of O": {"r²SCAN": 3.13}}, "ageing_in_r²SCAN": {"trials": 396, "of_which_lowered_the_cell": 0, "lower_forms_taken": 0, "each_cell's_fall_in_energy_eV": [0.0], "like_trials_afterwards_at_random_sites": 24, "falls_of_over_0.04_eV_in_those": []}, "note_on_the_runs": "A run of the ageing, or of its test, holds dozens to hundreds of relaxations, of which only the longest gives the steps and atoms below. A figure in a warning there is one run's.", "run_times": ["anneals by molecular dynamics, and relaxations with a learned potential, and not DFT, 7 runs (180 atoms): 141 to 1,113 s each on one shared H100.", "r²SCAN relaxation of the atoms and the volume, in our DFT code (180 atoms): 8 s on one H200.", "r²SCAN relaxations that age the cell, in our DFT code, 2 runs (179 to 181 atoms): 153 to 1,218 s each on one H200.", "permittivities by perturbation theory, in r²SCAN and then DD-PBE0, in our DFT code (180 atoms): 164 s on one H200.", "single points in r²SCAN, TASK, HSE06, HISS, DD-PBE0, DD-RSH-CAM, with the search for lower states, in our DFT code (180 atoms): 197 s on one H200.", "G₀W₀ on r²SCAN, in our DFT code (180 atoms): 39 s on one H200.", "effective masses by perturbation theory, in r²SCAN, TASK and HSE06, in our DFT code (180 atoms): 20 s on one H200.", "r²SCAN relaxations that test the cell's ageing, in our DFT code (179 atoms): 87 s on one H200."]}